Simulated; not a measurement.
{"formula": "Sc4Ir3Pt", "space_group": "P4/mmm", "property": "electric field gradients and quadrupole couplings", "method": {"name": "r²SCAN", "program": "dft", "known_error": "These runs use's own PAW data, which differ from the ground state's."}, "notes": ["The gradients are for atoms at rest. Vzz is the tensor's principal value of largest size. A coupling is the size of eQVzz/h, for the isotope's tabulated quadrupole moment Q (Stone, IAEA, INDC(NDS)-0833, 2021). A site's number counts its element's sites in the structure's order.", "Spin–orbit coupling is left out, which can move the gradients at and beside Ir and Pt. In our tests it moved some heavy elements' by next to nothing, and Bi's in Bi₂Se₃ by over half."], "caution": "Some of these results are doubtful; see the notes after them.", "structure": {"cell": {"a": 3.175, "c": 13.378}, "sites": [["Sc", "2g", 0, 0, 0.1232], ["Sc", "2g", 0, 0, 0.3707], ["Ir", "1c", 0.5, 0.5, 0], ["Ir", "2h", 0.5, 0.5, 0.2483], ["Pt", "1d", 0.5, 0.5, 0.5]], "relaxed_in": "r²SCAN", "starting_structure": "a guess, made by putting other elements into another crystal's structure, and relaxing or resizing it with learned potentials"}, "values": {"sites": {"Sc1": {"Vzz_1e21_V_per_m2": -0.96, "asymmetry": 0.0, "isotope": "45Sc", "quadrupole_coupling_size_MHz": 5.09, "highest_NQR_line_MHz": 1.09}, "Sc2": {"Vzz_1e21_V_per_m2": -0.57, "asymmetry": 0.0, "isotope": "45Sc", "quadrupole_coupling_size_MHz": 3.04, "highest_NQR_line_MHz": 0.652}, "Ir1": {"Vzz_1e21_V_per_m2": 9.6, "asymmetry": 0.0, "Vzz_axis": "along c", "isotope": "191Ir", "quadrupole_coupling_size_MHz": 189, "highest_NQR_line_MHz": 94.7}, "Ir2": {"Vzz_1e21_V_per_m2": 9.09, "asymmetry": 0.0, "Vzz_axis": "along c", "isotope": "191Ir", "quadrupole_coupling_size_MHz": 179, "highest_NQR_line_MHz": 89.7}, "Pt": {"Vzz_1e21_V_per_m2": null}}}, "ground_state": {"method": "r²SCAN", "program": "dft", "energy_above_hull_meV_per_atom": 9, "magnetic_order": "none"}, "notes_on_the_results": {"notes": ["In 10²¹ V/m², Vzz comes out as +0.56 (asymmetry 0.00) at Pt. That isn't given as a value, since it changes much with the k-points.", "By Löwdin's projections in the DFT code, Ir1's d orbitals hold 8.13 electrons, and dxy + dx²−y² − (dxz + dyz)/2 − dz² is −0.07, with z along the axis of Vzz; Ir2's d orbitals hold 8.13 electrons, and dxy + dx²−y² − (dxz + dyz)/2 − dz² is −0.08, with z along the axis of Vzz. These counts move charge from anions to cations, so they compare only between sites with like neighbours, and to about 0.03 electron. A positive imbalance makes Vzz more positive, but uneven p orbitals, which aren't counted, often outweigh it.", "The gradient at Ir1 and Ir2 is less sure than the known error says.", "At Sc1 and Sc2, a coarser mesh of k-points may change the gradient by up to a quarter, or by 0.04 × 10²¹ V/m² where it is small."]}, "run_times": {"this_property": ["r²SCAN single point with electric field gradients (8 atoms, 2,888 k-points): 60 s on 4 vCPUs (Intel Xeon).", "r²SCAN single point with electric field gradients on a coarser k-mesh as a check (8 atoms, 1,350 k-points): 41 s on 4 vCPUs (Intel Xeon).", "r²SCAN single point (8 atoms, 676 k-points): 23 s on 4 vCPUs (AMD EPYC).", "Together these used 8.3 vCPU-minutes."]}}